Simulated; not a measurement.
{"reaction": "[TeO(OH)₂(H₂O)₂] + H₄SiO₄ ⇌ [Te(H₃SiO₄)(OH)₃(H₂O)] + H₂O", "what": "Exchange of hydroxide, oxide or water for H₄SiO₄, to give Te(IV) with 1 × silicate, at a net charge of 0", "ligand": {"name": "silicate", "as_a_neutral_molecule": "H₄SiO₄", "SMILES_without_its_movable_protons,_and_with_its_donors_numbered": "[O-:1][Si]([O-:2])([O-:3])[O-:4]"}, "about": "An equilibrium in water at 25 °C and infinite dilution, of the sort that decides what wet etches, cleans and polishes dissolve and keep in solution. A complex here has one central atom, and is given in its lowest form found, with whatever number of bound waters that has. Ions and ligands are crossed to fill series, so many of these species would really precipitate, polymerise or react further, or form too slowly to be seen, and none of that is considered.", "series": ["Exchange of hydroxide, oxide or water for H₄SiO₄, to give M(IV) with 1 × silicate, at a net charge of 0", "Exchange of hydroxide, oxide or water for L, with a charge of 0, to give Te(IV) with 1 × L, at a net charge of 0", "Exchange of hydroxide, oxide or water for H₄SiO₄, to give Te(IV) with n × silicate, at a net charge of 0", "Exchange of hydroxide, oxide or water for H₄SiO₄, to give Te(IV) with 1 × silicate, at a net charge of q"], "method": {"solvent": "There are two models of the water, both inside a continuum. The fuller one gives each solute 12 explicit outer waters, beyond any that are bound to its centre. The other has no outer waters. The continuum has no hydrogen bonds, and hydrates small or highly charged ions too weakly, so without outer waters a reaction that neutralises charge is often too favourable by many powers of ten.", "structures": "The learned potential OrbMol-v2, with a cheap continuum and corrections from DFT, searched the number of bound waters, the donors, the protons' places, the shape and the conformation. The lowest forms were then relaxed in B3LYP-D4 by PySCF, in C-PCM water with SMD's radii, with def2-SVP on H to F, def2-TZVP on heavier atoms (less the main groups' f functions), and diffuse functions on N, chalcogens and halogens. They were ranked by their free energy in ωB97M-V, the main method, less 8 kJ/mol for each bound water, which is our estimate of its gain from outer waters. The lowest was given outer waters, as were any close second and any likely form with one or two more bound waters, which may last only among outer ones. The lowest of those was then taken, by that method and the potential's vibrations, or by DFT's own where those were in doubt. It's used in every method. The model with no outer waters uses the form from which that cluster was begun, which needn't be its own lowest. Except under its clusters, a species is described below as it is with no outer waters.", "outer_waters": "The learned potential searched about 250 arrangements of the outer waters on that form, and B3LYP-D4 relaxed the whole of the likeliest cluster in which the solute keeps its protons and ligands. Its vibrations are from one-sided differences of DFT's forces, less the potential's estimate of their anharmonic error. A solute X has the chemical potential of X(H₂O)₁₂, less that of (H₂O)₁₂ at a twelfth of the liquid's concentration. One minimum so stands for the liquid's many arrangements. Bound waters may come off as it relaxes, which leaves more than 12 outer ones, and those further ones are subtracted at water's own chemical potential. The solute's conformation isn't searched again among the waters, so it may keep an inner hydrogen bond that they would really open. A free ligand, or an ion with only water's ligands, usually has the mean of two or three independent searches. Any CCSD(T) value with outer waters is ωB97M-V's, plus what CCSD(T) changes in the reaction without them, in which each proton is for this counted as H₃O⁺ less H₂O. There is none if a species has another form among the waters.", "free_energies": "All methods share the terms for nuclear motion: a rigid rotor with B3LYP-D4's unscaled harmonic vibrations, from differences of its forces, with Grimme's free-rotor entropy for modes under about 100 cm⁻¹. Small imaginary wavenumbers, which waters' nearly free turns often give, count as real. The terms include the spin's multiplicity and the symmetry number, which for a complex and its clusters is that of its donors on the nearest ideal polyhedron, halved if it's chiral and its ligand isn't. A linear complex has the whole molecule's, if that is larger. Other forms, conformers and orbital degeneracy aren't counted. Solutes are at 1 mol/L, and water is the pure liquid.", "energies": "Final energies are single points by PySCF, in the def2-TZVPD basis with density fitting, in SMD's continuum of water at 25 °C, with SMD18's radii for Br and I and at least 2 Å for each metal. Elements past Kr have def2's scalar-relativistic core potentials, and there is no other relativity, no spin–orbit coupling and no counterpoise correction. The second continuum is C-PCM, with 1.2 times the van der Waals radii (1.32 Å for H, and at least 2.4 Å for metals) and no surface tensions. The values in a vacuum are on the same structures. There most ions with two or more negative charges don't bind their last electrons, which only the basis holds in. CCSD(T) is a composite estimate of its basis limit in a vacuum, with ωB97M-V's solvation energy added: Hartree–Fock in quadruple zeta, MP2's correlation extrapolated from triple and quadruple zeta (both by PySCF), and Psi4's DLPNO-CCSD(T) less its local MP2 in triple zeta, with its normal cut-offs, but for a tight one on pairs and looser ones on triples. The bases are jun-cc-pV(n+d)Z for H, B to F and Al to Cl, cc-pwCVnZ for the d block, and aug-cc-pwCVnZ less its highest diffuse shell for the heavier p block, with core potentials from Cu on. The d block's outer cores and the heavier p block's d shells are correlated, and other cores are frozen. On 14 small reactions of ours, the local approximation was 0.014 eV (0.6% of their mean size) from canonical CCSD(T) on average, and at most 0.04 eV (3%), and bound every complex a little too weakly.", "water": "With outer waters, a water molecule's chemical potential is the step from (H₂O)₁₂ to (H₂O)₁₃, by the means of about 16 searches of each. Without them, it's that of one molecule in the continuum, at 55.34 mol/L.", "properties": "Charges, spins and Wiberg's bond orders are of ωB97M-V's orbitals in SMD, in intrinsic atomic orbitals that are built on the free atoms' Hartree–Fock orbitals. The frontier levels are that calculation's too, where the lowest empty one is often a diffuse state, and the dipole is about the centre of mass.", "tests": "Of 464 species that were searched again with twice the starts, 13 came out over 14 kJ/mol lower with outer waters, which is 2.5 powers of ten in a constant, and 13 as much higher. The largest fall was 25 kJ/mol. Of 925 searches of outer waters on ions that had several, 1 ended over 25 kJ/mol above their middle one, or the lower of two. Such a stray is left out, but wouldn't be noticed in a complex with a ligand, which nearly always has only one. In 189 reactions with no outer waters, ωB97M-V/def2-QZVPPD was 2.9 kJ/mol from the main method on average (4.2% of their free energies' mean size). In 189 reactions with no outer waters, ωB97M-V by Psi4 was 0.9 kJ/mol from the main method on average (1.3% of their free energies' mean size).", "runs": "The runs below include those on rival forms, whose warnings needn't apply to the forms that are used."}, "results": [{"model": "with 12 outer waters", "equation": "[TeO(OH)₂(H₂O)₂] + H₄SiO₄ ⇌ [Te(H₃SiO₄)(OH)₃(H₂O)] + H₂O", "known_error": "We found too few measured constants of this sort to check it. As a rough guide, this is the check of our binding constants. Against 553 binding constants that were measured, or follow from measured constants, ωB97M-V's values with 12 outer waters were 2.5 powers of ten off on average (50% of their mean size), with a mean error of +1.8.", "scatter": "Independent searches of one solute's outer waters scatter by about 6 kJ/mol, which here is a standard deviation of about 1.4 in the value.", "log₁₀ K of exchange": {"ωB97M-V": -0.9, "PBE0-D3(BJ)": -1.9, "r²SCAN-D4": -1.9}, "agreement": "The 3 methods agree in sign, and span 1.0. They share the structures and the model of the water, whose errors aren't in that spread."}, {"model": "with no outer waters", "equation": "[TeO(OH)₂(H₂O)] + H₄SiO₄ ⇌ [Te(H₃SiO₄)(OH)₃] + H₂O", "known_error": "We found too few measured constants of this sort to check it. As a rough guide, this is the check of our binding constants. Against 553 binding constants that were measured, or follow from measured constants, ωB97M-V's values with no outer waters were 9.3 powers of ten off on average (185% of their mean size), with a mean error of +9.3.", "log₁₀ K of exchange": {"ωB97M-V": 0.7, "PBE0-D3(BJ)": 0.8, "r²SCAN-D4": 0.9, "LC-ωPBE-D3(BJ)": 1.0, "CCSD(T)": -0.8}, "agreement": "The 5 methods differ in sign, and span 1.8. They share the structures and the model of the water, whose errors aren't in that spread.", "in_another_continuum": {"ωB97M-V in C-PCM": 2.0}}], "free_energy's_parts_kJ_per_mol": {"ωB97M-V energy in a vacuum": -71.8, "ωB97M-V SMD solvation": 35.2, "B3LYP-D4 nuclear motion, with spin and symmetry": 32.5, "total with no outer waters": -4.0, "ωB97M-V change to the model with outer waters": 9.0, "total with 12 outer waters": 4.9}, "species": [{"species": "[TeO(OH)₂(H₂O)]", "spin": "singlet", "coordination_number": 4, "shape": "seesaw", "opposite_each_other": ["H₂O and OH"], "bonds_to_the_centre": [{"donor": "O", "B3LYP-D4_lengths_Å": [1.839], "ωB97M-V_bond_orders": [1.16]}, {"donor": "OH", "B3LYP-D4_lengths_Å": [1.991, 2.003], "ωB97M-V_bond_orders": [0.7, 0.67]}, {"donor": "H₂O", "B3LYP-D4_lengths_Å": [2.674], "ωB97M-V_bond_orders": [0.1]}], "ωB97M-V_charges_e": {"Te": 2.05, "OH, on average": -0.5, "O": -1.12, "H₂O": 0.07}, "most_positive_proton": {"on": "O", "ωB97M-V_charge_e": 0.423, "B3LYP-D4_bond_length_Å": 0.972}, "ωB97M-V_levels_eV": {"highest filled": -10.32, "lowest empty": 0.553}, "ωB97M-V_dipole_D": 5.35, "ωB97M-V_SMD_solvation_energy_kJ_per_mol": -122.1, "CCSD_T1_diagnostic": 0.0185, "B3LYP-D4_zero_point_energy_kJ_per_mol": 134.7, "symmetry_number": 0.5, "searched": {"relaxations by the learned potential": 264, "constitutions ranked by DFT": 13, "forms that DFT began to relax": 9}, "other_forms": [{"form": "[TeO(OH)₂]", "spin": "singlet", "shape": "trigonal pyramidal", "donors": {"OH": 2, "O": 1}, "free_energy_above_it_with_no_outer_waters_kJ_per_mol": {"ωB97M-V": -7.1, "PBE0-D3(BJ)": -7.2, "r²SCAN-D4": -5.8, "LC-ωPBE-D3(BJ)": -8.9}}, {"form": "[Te(OH)₄]", "spin": "singlet", "shape": "seesaw", "donors": {"OH": 4}, "free_energy_above_it_with_no_outer_waters_kJ_per_mol": {"ωB97M-V": 0.7, "PBE0-D3(BJ)": 0.6, "r²SCAN-D4": -2.0, "LC-ωPBE-D3(BJ)": 0.2}}], "forms_compared_with_outer_waters": {"about": "Each is from its own search, and as DFT left it. Their free energies are by ωB97M-V and the learned potential's vibrations, and are unsure by about 10 kJ/mol. ", "forms": [{"form": "[TeO(OH)₂(H₂O)₂]", "spin": "singlet", "shape": "square pyramidal", "free_energy_kJ_per_mol": 0}, {"form": "[Te(OH)₄(H₂O)]", "spin": "singlet", "shape": "square pyramidal", "donors": {"OH": 4, "H₂O": 1}, "free_energy_kJ_per_mol": 9}]}, "its_clusters_with_outer_waters": [{"its_form_in_this_cluster": {"form": "[TeO(OH)₂(H₂O)₂]", "spin": "singlet", "shape": "square pyramidal", "donors": {"OH": 2, "O": 1, "H₂O": 2}}, "hydrogen_bonds_given_to_the_outer_waters": 6, "hydrogen_bonds_taken_from_them": 5, "ωB97M-V_charge_on_them_e": -0.01, "B3LYP-D4_bonds_to_the_centre_Å": {"O": [1.881], "OH": [1.969, 2.017], "H₂O": [2.571, 2.774]}, "ωB97M-V_chemical_potential_less_that_with_no_outer_waters_kJ_per_mol": 10.4}, {"hydrogen_bonds_given_to_the_outer_waters": 4, "hydrogen_bonds_taken_from_them": 4, "ωB97M-V_charge_on_them_e": 0.01, "B3LYP-D4_bonds_to_the_centre_Å": {"O": [1.868], "OH": [1.957, 2.001], "H₂O": [2.515]}, "ωB97M-V_chemical_potential_less_that_with_no_outer_waters_kJ_per_mol": -7.3}]}, {"species": "H₄SiO₄", "spin": "singlet", "the_ligands'_movable_protons_are_on": {"O": 4}, "most_positive_proton": {"on": "O", "ωB97M-V_charge_e": 0.428, "B3LYP-D4_bond_length_Å": 0.969}, "ωB97M-V_most_negative_donor's_charge_e": -0.92, "ωB97M-V_levels_eV": {"highest filled": -11.719, "lowest empty": 0.585}, "ωB97M-V_dipole_D": 0.04, "ωB97M-V_SMD_solvation_energy_kJ_per_mol": -61.8, "CCSD_T1_diagnostic": 0.011, "B3LYP-D4_zero_point_energy_kJ_per_mol": 146.7, "symmetry_number": 2, "searched": {"relaxations by the learned potential": 176, "constitutions ranked by DFT": 1, "forms that DFT began to relax": 5}, "its_clusters_with_outer_waters": [{"hydrogen_bonds_given_to_the_outer_waters": 4, "hydrogen_bonds_taken_from_them": 5, "ωB97M-V_charge_on_them_e": 0.13, "ωB97M-V_chemical_potential_less_that_with_no_outer_waters_kJ_per_mol": 3.9}, {"hydrogen_bonds_given_to_the_outer_waters": 4, "hydrogen_bonds_taken_from_them": 5, "ωB97M-V_charge_on_them_e": 0.13, "ωB97M-V_chemical_potential_less_that_with_no_outer_waters_kJ_per_mol": 3.7}, {"hydrogen_bonds_given_to_the_outer_waters": 4, "hydrogen_bonds_taken_from_them": 5, "ωB97M-V_charge_on_them_e": 0.12, "ωB97M-V_chemical_potential_less_that_with_no_outer_waters_kJ_per_mol": 6.5}]}, {"species": "[Te(H₃SiO₄)(OH)₃]", "spin": "singlet", "coordination_number": 4, "shape": "seesaw", "opposite_each_other": ["O of H₃SiO₄ and OH"], "bonds_to_the_centre": [{"donor": "O of H₃SiO₄", "B3LYP-D4_lengths_Å": [2.105], "ωB97M-V_bond_orders": [0.47]}, {"donor": "OH", "B3LYP-D4_lengths_Å": [1.961, 1.976, 2.036], "ωB97M-V_bond_orders": [0.76, 0.72, 0.62]}], "ωB97M-V_charges_e": {"Te": 2.12, "H₃SiO₄": -0.63, "OH, on average": -0.5}, "the_ligands'_movable_protons_are_on": {"O": 3}, "most_positive_proton": {"on": "O", "ωB97M-V_charge_e": 0.428, "B3LYP-D4_bond_length_Å": 0.969}, "ωB97M-V_levels_eV": {"highest filled": -10.707, "lowest empty": 0.359}, "ωB97M-V_dipole_D": 3.96, "ωB97M-V_SMD_solvation_energy_kJ_per_mol": -117.9, "CCSD_T1_diagnostic": 0.0146, "B3LYP-D4_zero_point_energy_kJ_per_mol": 228.6, "symmetry_number": 1, "searched": {"relaxations by the learned potential": 220, "constitutions ranked by DFT": 29, "forms that DFT began to relax": 9}, "other_forms": [{"form": "[TeO(H₃SiO₄)(OH)(H₂O)₂]", "spin": "singlet", "shape": "square pyramidal", "donors": {"O of H₃SiO₄": 1, "H₂O": 2, "O": 1, "OH": 1}, "the_ligands'_movable_protons_are_on": {"O": 3}, "free_energy_above_it_with_no_outer_waters_kJ_per_mol": {"ωB97M-V": 17.0, "PBE0-D3(BJ)": 15.6, "r²SCAN-D4": 14.3, "LC-ωPBE-D3(BJ)": 20.1}}, {"form": "[TeO(H₃SiO₄)(OH)]", "spin": "singlet", "shape": "trigonal pyramidal", "donors": {"O of H₃SiO₄": 1, "OH": 1, "O": 1}, "the_ligands'_movable_protons_are_on": {"O": 3}, "free_energy_above_it_with_no_outer_waters_kJ_per_mol": {"ωB97M-V": 4.2, "PBE0-D3(BJ)": 4.9, "r²SCAN-D4": 7.6, "LC-ωPBE-D3(BJ)": 3.4}}], "B3LYP-D4_harmonic_wavenumbers_cm⁻¹": "30 56 118 125 148 153 192 210 230 245 262 280 301 316 328 356 395 404 462 482 562 590 600 764 787 835 842 875 886 938 975 1025 1180 3419 3723 3745 3764 3806 3813", "B3LYP-D4_atoms_Å": "Te 0.000 0.000 0.000; O -1.665 3.156 -2.041; Si -2.346 2.324 -0.800; O -1.297 1.644 0.214; O -3.265 3.383 0.042; O -3.238 1.055 -1.388; O -1.530 -1.027 -0.671; O 1.135 -1.585 -0.588; O 0.449 0.936 -1.682; H -3.871 3.972 -0.431; H -3.704 1.137 -2.233; H -0.933 2.699 -2.489; H 0.867 -1.963 -1.444; H -2.272 -0.420 -0.915; H 1.074 0.399 -2.203", "forms_compared_with_outer_waters": {"about": "Each is from its own search, and as DFT left it. Their free energies are by ωB97M-V and the learned potential's vibrations, and are unsure by about 10 kJ/mol. ", "forms": [{"form": "[Te(H₃SiO₄)(OH)₃(H₂O)]", "spin": "singlet", "shape": "square pyramidal", "donors": {"O of H₃SiO₄": 1, "OH": 3, "H₂O": 1}, "the_ligands'_movable_protons_are_on": {"O": 3}, "free_energy_kJ_per_mol": 0}, {"form": "[TeO(H₃SiO₄)(OH)(H₂O)₂]", "spin": "singlet", "shape": "square pyramidal", "donors": {"O of H₃SiO₄": 1, "H₂O": 2, "O": 1, "OH": 1}, "the_ligands'_movable_protons_are_on": {"O": 3}, "free_energy_kJ_per_mol": 1}]}, "its_clusters_with_outer_waters": [{"its_form_in_this_cluster": {"form": "[Te(H₃SiO₄)(OH)₃(H₂O)]", "spin": "singlet", "shape": "square pyramidal", "donors": {"O of H₃SiO₄": 1, "OH": 3, "H₂O": 1}, "the_ligands'_movable_protons_are_on": {"O": 3}}, "hydrogen_bonds_given_to_the_outer_waters": 6, "hydrogen_bonds_taken_from_them": 5, "ωB97M-V_charge_on_them_e": 0.14, "B3LYP-D4_bonds_to_the_centre_Å": {"O of H₃SiO₄": [2.095], "OH": [1.97, 1.974, 2.069], "H₂O": [2.789]}, "ωB97M-V_chemical_potential_less_that_with_no_outer_waters_kJ_per_mol": 6.2}], "the_first_cluster's_B3LYP-D4_atoms_Å": "Te 0.000 0.000 0.000; O -2.272 1.771 -2.982; Si -2.640 1.710 -1.379; O -1.342 1.552 -0.425; O -3.468 3.065 -1.016; O -3.602 0.400 -1.079; O -1.477 -1.257 -0.367; O 1.121 -1.738 0.065; O 0.489 0.263 -1.890; H -3.047 3.937 -1.241; H -3.958 -0.132 -1.851; H -1.992 0.943 -3.453; H 0.774 -2.433 -0.539; H -2.320 -0.773 -0.534; H 1.244 -0.301 -2.212; O -4.212 -1.130 -3.145; H -3.379 -0.997 -3.658; H -4.924 -0.834 -3.732; O 1.474 2.744 -2.606; H 0.749 3.233 -3.052; H 1.054 1.910 -2.294; O -4.080 0.043 1.651; H -4.532 -0.794 1.837; H -4.049 0.104 0.670; O -2.203 5.348 -1.738; H -1.683 4.999 -2.501; H -2.803 6.006 -2.120; O 3.703 -1.567 -0.721; H 2.783 -1.647 -0.353; H 4.111 -2.435 -0.585; O -0.808 3.966 -3.687; H -0.876 4.207 -4.623; H -1.361 3.153 -3.575; O -1.418 0.023 2.401; H -2.376 -0.014 2.155; H -1.238 -0.829 2.828; O 0.339 -2.196 -4.113; H 1.201 -1.791 -3.846; H 0.524 -2.728 -4.901; O 3.390 1.466 -4.066; H 2.693 2.016 -3.623; H 3.237 1.577 -5.016; O 2.559 -0.981 -3.130; H 3.113 -1.236 -2.353; H 2.937 -0.144 -3.499; O -0.391 -3.430 -1.719; H -0.143 -3.073 -2.601; H -0.993 -2.752 -1.350; O -1.797 -0.506 -4.358; H -1.006 -1.096 -4.265; H -1.877 -0.330 -5.307"}], "run_times": ["a search by a learned potential (OrbMol-v2, with a cheap continuum), with single points by B3LYP-D4 in C-PCM water in PySCF, 3 runs (3 to 9 atoms): 18 to 69 s each on 8 vCPUs (AMD EPYC).", "relaxation of the likeliest forms by B3LYP-D4 in C-PCM water, in PySCF, 3 runs (3 to 9 atoms): 17 to 169 s each on 4 vCPUs (AMD EPYC).", "a search by a learned potential (OrbMol-v2, with a cheap continuum), with single points and forces by B3LYP-D4 in C-PCM water in PySCF (15 atoms): 147 s on 8 vCPUs (AMD EPYC).", "relaxation of the likeliest forms by B3LYP-D4 in C-PCM water, in PySCF, 2 runs (15 to 21 atoms): 243 to 437 s each on 8 vCPUs (AMD EPYC).", "vibrations by B3LYP-D4 in C-PCM water, in PySCF, 5 runs (3 to 9 atoms): 5 to 200 s each on 4 vCPUs (AMD EPYC, Intel Xeon).", "def2-TZVPD single points in PySCF, in four functionals in SMD water, and in ωB97M-V also in C-PCM and a vacuum, 16 runs (3 to 18 atoms): 11 to 595 s each on 4 vCPUs (AMD EPYC, Intel Xeon).", "a search for forms with more bound waters by a learned potential (OrbMol-v2, with a cheap continuum), with single points by B3LYP-D4 in C-PCM water in PySCF, 2 runs (15 to 21 atoms): 48 to 74 s each on 8 vCPUs (AMD EPYC, Intel Xeon).", "a search of outer waters by a learned potential (OrbMol-v2, with a cheap continuum), 11 runs (45 to 54 atoms): 521 to 1,187 s each on 32 vCPUs (AMD EPYC, Intel Xeon).", "relaxation with outer waters by B3LYP-D4 in C-PCM water, in PySCF, 11 runs (45 to 54 atoms): 324 to 1,039 s each on 16 vCPUs (AMD EPYC, Intel Xeon).", "def2-TZVPD single points in PySCF, in three functionals in SMD water, 10 runs (45 to 51 atoms): 561 to 970 s each on 16 vCPUs (AMD EPYC, Intel Xeon).", "vibrations with outer waters by B3LYP-D4 in C-PCM water, in PySCF, 9 runs (45 to 51 atoms): 1,171 to 1,919 s each on 32 vCPUs (AMD EPYC).", "a search by a learned potential (OrbMol-v2, with a cheap continuum), with single points and forces by B3LYP-D4 in C-PCM water in PySCF (21 atoms): 393 s on 16 vCPUs (AMD EPYC).", "vibrations by B3LYP-D4 in C-PCM water, in PySCF, 3 runs (12 to 18 atoms): 104 to 428 s each on 16 vCPUs (AMD EPYC).", "def2-TZVPD single points in PySCF, in three functionals in SMD water (54 atoms): 672 s on 32 vCPUs (AMD EPYC)."]}